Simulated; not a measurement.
{"formula": "LaPtCuGa2", "space_group": "P4/nmm", "property": "Bader charges", "method": {"name": "r²SCAN, with Bader's analysis of the density", "program": "our DFT code", "known_error": "In our tests on over 100 crystals, our DFT code's and VASP's mean charges of an element differed by 0.01 e in the median, and by about 0.3 e at most, in perchlorates, where our DFT code's match a calculation with all the electrons."}, "notes": ["Sites are numbered by element in the order of the structure's list, and are given only where an element's atoms differ by 0.05 e or more.", "A Bader charge is not an oxidation state: in a salt it's usually smaller, and in an alloy it also counts how the atoms share the space.", "Our own script averages the atoms' charges, and gives any maximum of the density on a bond between two like atoms of a non-metal or metalloid to those atoms.", "Electrons between the atoms, as in an electride, count as an atom's unless the density has a maximum there.", "The values leave out spin–orbit coupling."], "values": {"mean_charges_e": {"La": 1.63, "Pt": -1.52, "Cu": -0.43, "Ga": 0.16}, "charges_of_unlike_sites_e": {"Ga1": 0.42, "Ga2": -0.1}, "mean_basin_volumes_Å3": {"La": 21.6, "Pt": 25.4, "Cu": 16.7, "Ga": 15.8}}, "structure": {"origin_choice": 2, "cell": {"a": 4.364, "c": 10.006}, "sites": [["La", "2c", 0.25, 0.25, 0.2472], ["Pt", "2c", 0.25, 0.25, 0.6327], ["Cu", "2a", 0.75, 0.25, 0], ["Ga", "2b", 0.75, 0.25, 0.5], ["Ga", "2c", 0.25, 0.25, 0.8828]], "relaxed_in": "r²SCAN", "starting_structure": "a calculated one from the Open Quantum Materials Database"}, "ground_state": {"method": "r²SCAN", "program": "our DFT code", "energy_above_hull_meV_per_atom": 13, "magnetic_order": "none"}, "run_times": {"this_property": ["Our DFT code, r²SCAN single point with Bader charges (10 atoms, 486 k-points): 26 s on 4 vCPUs (AMD EPYC)."]}}